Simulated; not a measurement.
{"formula": "C16H32N4O8S2", "space_group": "P-1", "property": "refractive index and optical absorption", "method": {"name": "r²SCAN+rVV10 by independent particles, moved to HSE06's gap, without excitons, local fields, phonons or spin–orbit coupling", "program": "dft", "known_error": "In our tests on three crystals of molecules or rare-gas atoms the refractive index was 6 to 9% too high, partly because their relaxed cells are denser than the measured ones."}, "notes": ["Local fields, which are strong in a molecule or a molecular ion, would lower the index most along its bonds, and can halve the birefringence, though they hardly changed a carbonate's.", "The onsets rest on HSE06's gap, which is too narrow in such crystals, and leave out excitons, which lower a real edge and so take back much of that error, or reverse it. In our two tests, that gap lay 0.3 and 0.4 eV above the measured edge of absorption.", "Coordinates of k are in the reciprocal axes of the conventional cell.", "The remaining notes are on the crystal's structure and ground state.", "In a crystal of molecules, the gap in r²SCAN+rVV10 was typically 35 to 45% narrower than by G₀W₀ in our tests."], "values": {"refractive_index_at_long_wavelengths": 1.69, "electronic_permittivity": 2.86, "refractive_index_at_589_nm": 1.73, "refractive_index_at_589_nm_by_polarisation": {"at 28° from a": 1.57, "at 24° from b": 1.77, "at 58° from c": 1.83}, "birefringence_at_long_wavelengths": 0.22, "birefringence_at_589_nm": 0.262, "abbe_number": 22, "onset_of_direct_absorption_at_1_per_μm_eV": 4.1, "onset_above_band_gap_eV": 0.01, "onset_of_direct_absorption_at_10_per_μm_eV": 4.1, "direct_absorption_at_589_nm_per_μm": 0, "efficiency_of_an_ideal_solar_cell_0.5_μm_thick_by_direct_absorption_percent": 0.0}, "structure": {"cell": {"a": 7.939, "b": 8.086, "c": 9.436, "alpha": 72.05, "beta": 66.9, "gamma": 79.52}, "sites": [["C", "2i", 0.0388, 0.418, 0.4826], ["C", "2i", 0.0359, 0.7374, 0.406], ["C", "2i", 0.1819, 0.733, 0.2674], ["C", "2i", 0.1879, 0.42, 0.3352], ["C", "2i", 0.2227, 0.5024, 0.7863], ["C", "2i", 0.2582, 0.5734, 0.2308], ["C", "2i", 0.2792, 0.3119, 0.7848], ["C", "2i", 0.3275, 0.6268, 0.6298], ["H", "2i", 0.021, 0.1381, 0.5695], ["H", "2i", 0.035, 0.2137, 0.9527], ["H", "2i", 0.0752, 0.5262, 0.8083], ["H", "2i", 0.1167, 0.8231, 0.6376], ["H", "2i", 0.1951, 0.1966, 0.0255], ["H", "2i", 0.2371, 0.8538, 0.1849], ["H", "2i", 0.2147, 0.9866, 0.9105], ["H", "2i", 0.2445, 0.5275, 0.8853], ["H", "2i", 0.2648, 0.2882, 0.682], ["H", "2i", 0.2529, 0.841, 0.729], ["H", "2i", 0.3234, 0.8999, 0.5275], ["H", "2i", 0.3172, 0.5963, 0.5286], ["H", "2i", 0.3568, 0.8202, 0.9017], ["H", "2i", 0.3711, 0.5709, 0.1197], ["H", "2i", 0.4243, 0.2831, 0.7707], ["H", "2i", 0.4723, 0.6214, 0.6125], ["O", "2i", 0.132, 0.1348, 0.2918], ["O", "2i", 0.2347, 0.8626, 0.8991], ["O", "2i", 0.3752, 0.1235, 0.3922], ["O", "2i", 0.4138, 0.2736, 0.1149], ["N", "2i", 0.1726, 0.1882, 0.9291], ["N", "2i", 0.2522, 0.8091, 0.6279], ["S", "2i", 0.2854, 0.2223, 0.2795]], "relaxed_in": "r²SCAN+rVV10", "starting_structure": "a measured one from the Crystallography Open Database"}, "ground_state": {"method": "r²SCAN+rVV10", "program": "dft", "energy_above_hull_meV_per_atom": 125, "magnetic_order": "none"}, "notes_on_the_results": {"notes": ["Every transition is moved up by 0.72 eV, which makes the least direct gap 4.10 eV, as in HSE06. That is also its band gap, to within 0.02 eV.", "The transition across r²SCAN+rVV10's least direct gap, at the zone-boundary point k = (0, 0.5, 0), is weak: its Kane energy 2|p|²/m is 0.81 eV, as a mean over polarisations. The first transition at that point whose mean Kane energy is 1 eV or more lies 0.70 eV higher. But absorption is strong just above that gap, so the transition across the least direct gap doesn't describe the edge.", "Some polarisation reaches 1 per μm at 4.10 eV, and each has done so by 5.20 eV. But they don't all reach it at once until 5.71 eV.", "Up to 11 eV, the mean ε₂, smoothed by 0.1 eV, has 6 peaks, of which the lowest in energy and the most prominent are 2.2 at 4.2 eV, 3.6 at 4.8 eV, 1.4 at 5.7 eV and 2.0 at 6.9 eV.", "The remaining notes are on the crystal's structure and ground state.", "Its volume ends 6% smaller than in the measured structure from which it began. The calculation leaves out thermal and zero-point expansion."]}, "run_times": {"this_property": ["HSE06 single point with band energies (62 atoms, 12 k-points, bands at 7 k-points): 34 s on 16 vCPUs (AMD EPYC).", "r²SCAN+rVV10 single point with independent-particle optics (62 atoms, 36 k-points, 225 bands, k·p interpolation between the k-points): 42 s on 16 vCPUs (AMD EPYC).", "r²SCAN+rVV10 single point with independent-particle optics (62 atoms, 36 k-points, 1 k-point for the optics, 84 empty bands): 30 s on 16 vCPUs (AMD EPYC).", "Together these used 28 vCPU-minutes."]}}